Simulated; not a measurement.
{"formula": "Ti2Pd", "space_group": "I4/mmm", "property": "surface energy and work function", "of": {"face": "(0 0 1)", "termination": "half a plane of Pd, with Ti at 1.63 Å beneath it as cut"}, "method": {"name": "r²SCAN on a slab", "program": "dft", "known_error": "In our r²SCAN tests, work functions were 0.2 eV too low on average and up to 0.7 (37 faces of 16 crystals), and five elements' mean surface energies within 21% of measurement; compounds' are untested."}, "notes": ["The surface stress is rough: in our test on one face of a metal, it went from 0.8 to 1.9 N/m with the mesh and the thickness.", "The cut leaves half of one plane on each side, and a face that ends in a whole plane can have very different values.", "The cut breaks 41.6 Ti–Pd (2.73 Å), 10.4 Pd–Pd (3.10 Å) and 10.4 Ti–Ti (3.26 Å) bonds per nm², for the two new faces together.", "The slab is bare and stoichiometric. A learned potential (PET-OMat) chose its cut and starting positions, from which r²SCAN relaxed it. A reconstruction may have been missed, and no other thickness was tried."], "values": {"surface_energy_J_per_m2": 1.96, "work_function_eV": 4.15, "tensile_surface_stress_averaged_over_directions_N_per_m": 2.4, "outer_atoms_move_out_from_slab_middle_A": {"Pd": -0.2}}, "structure": {"cell": {"a": 3.102, "c": 9.933}, "sites": [["Ti", "4e", 0, 0, 0.3359], ["Pd", "2a", 0, 0, 0]], "relaxed_in": "r²SCAN", "starting_structure": "a measured one from the Crystallography Open Database", "slab": {"atoms": 18, "thickness_A": 14.9, "surface_cell": {"a": 3.1, "b": 6.2, "gamma": 90.0}}}, "ground_state": {"method": "r²SCAN", "program": "dft", "energy_above_hull_meV_per_atom": 0, "magnetic_order": "none"}, "notes_on_the_results": {"notes": ["Another cut of this face gives 1.97 J/m², as the mean of its two sides."]}, "run_times": {"this_property": ["The learned potential PET-OMat, first guess at the structure, which DFT may not use (3 atoms): 8 s on 4 vCPUs (AMD EPYC).", "The learned potential PET-OMat, screening and relaxations of candidate slabs, 3 runs (at most 112 atoms): from 21 s (1 face) to 65 s (13 faces) on 16 vCPUs (Intel Xeon), summing to 1.8 min.", "r²SCAN relaxation in a fixed cell (9 atoms, 144 k-points, cell with vacuum, 4 steps): 1.9 min on 4 vCPUs (AMD EPYC).", "r²SCAN relaxation in a fixed cell, 3 runs (cell with vacuum): from 1.7 min (18 atoms, 72 k-points, 4 steps) to 2.8 min (21 atoms, 72 k-points, 4 steps) on 16 vCPUs (AMD EPYC), summing to 6.7 min.", "r²SCAN single point, 4 runs: from 39 s (3 atoms, 4,536 k-points) to 64 s (3 atoms, 4,176 k-points) on 4 vCPUs (Intel Xeon), summing to 3.8 min.", "r²SCAN single point, 4 runs: from 40 s (15 atoms, 180 k-points, cell with vacuum) to 56 s (21 atoms, 144 k-points, cell with vacuum) on 16 vCPUs, summing to 3.2 min.", "Together these used 3.5 vCPU-hours.", "These runs were for 4 cuts of its faces together."]}}